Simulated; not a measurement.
{"material": "amorphous Ge₃₇As₂₃Se₄₀", "nominal_atomic_percent": {"As": 23.0, "Ge": 37.0, "Se": 40.0}, "how_its_cells_were_made": "A learned potential (a NEP) cooled 6 melts of about 100 atoms (starting temperature 1200 K) at 0.7 K/ps, under 0.3 GPa, and another, PET-MAD, annealed them. VASP, in r²SCAN+rVV10 without spin, then relaxed each glass's atoms and volume at 0 K. The melts were cooled under a load, which was chosen to bring six trial glasses near their measured densities. So fast a quench leaves more disorder than a real glass has, and the composition may really crystallise or unmix.", "cell": "Number 4 of 6. One cell's values scatter about the glass's.", "atoms_in_the_cell": {"As": 24, "Ge": 38, "Se": 41}, "structure": {"method": "A learned potential's quench, last relaxed in r²SCAN+rVV10 by our DFT code.", "cubic_cell_side_angstrom": 13.926, "positions_angstrom": {"As": [[2.99, 13.06, 2.72], [13.36, 2.52, 7.3], [6.7, 0.28, 2.6], [10.96, 6.39, 10.13], [4.91, 5.56, 7.21], [13.52, 3.96, 3.42], [9.58, 2.1, 12.92], [11.85, 13.66, 10.25], [0.6, 1.0, 5.7], [5.52, 6.07, 4.83], [12.54, 4.57, 13.39], [10.15, 2.36, 1.38], [2.53, 3.29, 9.4], [3.32, 5.07, 5.41], [4.19, 1.66, 8.58], [5.9, 13.11, 6.61], [11.41, 3.21, 11.66], [10.35, 0.99, 8.82], [7.25, 10.42, 10.71], [1.26, 4.19, 7.39], [13.62, 0.69, 0.82], [10.58, 13.04, 12.8], [1.55, 2.58, 3.97], [13.18, 1.41, 11.47]], "Ge": [[8.99, 11.16, 7.24], [9.23, 0.25, 2.83], [6.62, 12.45, 4.32], [9.12, 4.64, 1.67], [8.63, 7.27, 9.98], [0.71, 7.68, 3.36], [13.27, 12.09, 8.87], [0.54, 1.76, 9.42], [9.79, 12.3, 1.14], [12.27, 10.65, 5.67], [12.05, 8.46, 9.36], [5.9, 6.09, 13.09], [6.25, 12.53, 0.88], [7.49, 7.5, 7.68], [3.54, 8.44, 13.91], [1.91, 1.21, 1.87], [2.61, 0.54, 7.04], [8.42, 12.54, 11.64], [9.04, 4.48, 5.01], [5.51, 3.16, 7.12], [1.11, 7.63, 7.65], [11.56, 10.52, 1.59], [0.7, 12.06, 2.98], [9.07, 1.01, 5.47], [4.4, 6.42, 2.19], [6.02, 9.17, 5.52], [1.88, 5.79, 11.41], [0.21, 8.92, 10.68], [5.3, 5.24, 10.65], [8.68, 9.08, 4.19], [8.67, 5.25, 7.27], [3.23, 2.34, 12.31], [2.3, 7.34, 5.45], [11.5, 10.85, 12.08], [5.03, 13.17, 10.9], [7.85, 4.18, 12.77], [12.59, 2.91, 1.31], [6.73, 4.03, 4.19]], "Se": [[9.45, 8.61, 6.6], [3.83, 8.84, 6.56], [0.44, 7.5, 12.52], [7.82, 2.93, 7.7], [10.62, 10.32, 9.87], [13.92, 10.7, 1.16], [1.49, 13.49, 9.03], [9.89, 6.02, 3.41], [13.85, 11.23, 11.39], [3.53, 5.82, 13.76], [5.56, 2.99, 11.54], [5.1, 10.73, 11.65], [6.78, 4.04, 1.81], [0.71, 10.92, 5.06], [2.95, 8.47, 2.49], [2.1, 9.08, 9.27], [3.69, 2.41, 0.86], [8.25, 13.85, 9.6], [10.65, 2.78, 4.99], [7.96, 8.48, 11.95], [6.4, 10.91, 7.45], [5.29, 10.63, 3.68], [5.38, 2.2, 4.92], [11.34, 9.2, 3.62], [12.89, 13.75, 2.97], [5.97, 7.93, 0.85], [8.88, 11.6, 4.68], [0.81, 3.87, 12.6], [6.73, 13.86, 12.83], [10.91, 5.09, 8.12], [0.3, 5.76, 8.99], [9.47, 5.91, 13.69], [10.83, 13.68, 6.82], [3.62, 12.57, 6.08], [7.8, 5.0, 10.42], [7.91, 10.79, 0.85], [11.28, 9.04, 13.61], [3.91, 11.86, 0.77], [3.03, 13.85, 12.07], [12.78, 8.4, 7.04], [1.09, 5.47, 2.28]]}}, "density": {"method": "The volume that VASP's r²SCAN+rVV10 gave after the learned potential's quench.", "known_error": "It was about 4% under the measured density in 32 chalcogenide glasses and films.", "g_per_cm3": 4.79}, "thermal_conductivity": {"method": "Calculated by the harmonic theory of Allen and Feldman, in r²SCAN+rVV10 without spin, by our plane-wave PAW DFT code. That relaxed the cell's atoms again at its volume, to 0.003 eV/Å, and found its force constants by perturbation theory, at 300 eV and Γ. They were interpolated to 4×4×4 wavevectors, with the long-ranged forces of the Born charges. A mode's diffusivity sums its couplings to the others by the heat flux, and we gave that sum's delta function a Gaussian's standard deviation of 0.42 meV, which is four spacings of the lower half of the modes. The modes have Bose–Einstein statistics, and the structure is frozen at every temperature. Anharmonicity, the long free paths of sound waves, any electrons' heat and a film's interfaces are left out.", "known_error": "It usually reads low, and it failed its check on changes. For about 35 chalcogenide glasses and films at room temperature, it gave a median of about 0.75 of the measured value, and 0.6 to 1.15 for eight in ten. Most bulk selenides read about 0.7, as did Ge₂Sb₂Te₅, the best-measured film, while one laboratory's films and two Te-rich glasses mostly read high. It followed the changes among bulk Ge–Ga–Se glasses, but among like tellurides it did worse than assuming none. Other temperatures are unchecked, and many such glasses soften or crystallise below 600 K.", "at_300_k_w_per_m_k": 0.199, "along_x_y_and_z_at_300_k_w_per_m_k": [0.208, 0.177, 0.213], "by_temperature_w_per_m_k": {"100 K": 0.176, "150 K": 0.189, "200 K": 0.195, "250 K": 0.198, "300 K": 0.199, "400 K": 0.201, "500 K": 0.202, "600 K": 0.202}}, "dielectric_response": {"method": "Perturbation theory in r²SCAN+rVV10 by our DFT code, on one shifted k-point, with the ions' part from the harmonic modes at Γ. One soft mode can dominate that part in a cell.", "known_error": "These weren't checked against measurements, and defect levels in a quenched cell's gap can inflate them. In 99 chalcogenide cells the electronic constant was a median 6% above that of a method in VASP, and the static one 9%. In this cell, the program warned that the k-points may be too few for this response.", "electronic_dielectric_constant": 12.1, "static_dielectric_constant": 18.4, "mean_born_charges_e": {"As": 0.03, "Ge": 2.01, "Se": -1.88}}, "run_times": ["r²SCAN+rVV10 relaxation, perturbation theory with a field and Allen–Feldman sums in our DFT code (103 atoms): 1,199 s on 16 vCPUs (AMD EPYC)."]}